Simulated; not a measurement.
{"formula": "CaPdGa6", "space_group": "P4/mmm", "property": "optical response and colour of a metal", "method": {"name": "r²SCAN", "program": "dft", "known_error": "In our tests on 21 metals, its reflectance near 633 nm missed the measured one by 4 percentage points in the median, but by 19 to 28 in copper, TiN and AuAl₂, and in an earlier test by 38 in VN."}, "notes": ["The spectrum is that of independent particles, without local fields or spin–orbit coupling. The free electrons' damping isn't calculated, but taken as 0.1 eV. The transitions between bands are smeared by 0.1 eV, and their lifetimes, which would smooth peaks and dips, are left out.", "A reflectance is a flat surface's at normal incidence, and the colour is that of its mirror reflection in daylight. They and ε are means over polarisations. The film is free-standing and has that mean ε, and the sunlight is AM1.5G. The sphere is far smaller than the wavelength, and a value for a range is a mean over photon energy. The dip is the lowest clear local minimum from 390 to 750 nm, and its place is only rough.", "The lowest plasmon is taken as the first energy at which ε₁ rises through zero with an ε₂ under 2, or under 5 if that zero is sharp. The strongest peak of energy loss can lie far higher. Over 8 eV ε₁ often grazes zero, so the plasmon can be many eV wide, and another zero could have counted. Its energy hasn't been tested against measurement."], "values": {"unscreened_plasma_energy_of_free_electrons_eV": 6.02, "least_unscreened_plasma_energy_over_polarisations_eV": 4.25, "polarisation_of_plasmon_and_onset": "across c", "lowest_plasmon_eV": 13.99, "interband_onset_eV": null, "reflectance_percent": {"450 nm": 62, "550 nm": 59, "633 nm": 59, "650 nm": 59}, "permittivity_at_633_nm": {"ε1": -3.6, "ε2": 25}, "dip_in_reflectance": {"wavelength_nm": 720, "reflectance_percent": 56}, "interband_ε2": {"0.5 eV": 58, "0.75 eV": 39, "1 eV": 30, "1.25 eV": 22, "1.5 eV": 22, "2 eV": 24, "3 eV": 16, "5 eV": 5.3}, "plasmonic_quality_−ε1/ε2_at_633_nm": 0.15, "colour_CIELAB": {"L*": 82, "a*": 1, "b*": -2, "C*": 2}, "sunlight_absorbed_by_an_opaque_piece_percent": 34, "daylight_through_a_10_nm_film_percent": 19, "width_of_hyperbolic_range_eV": 0.0, "absorption_of_a_small_sphere_in_water_um2_per_um3": {"400 to 700 nm": 13, "700 to 1350 nm": 5.2}, "mean_interband_ε2_from_800_to_2500_nm": 33}, "structure": {"cell": {"a": 4.31, "c": 8.085}, "sites": [["Ca", "1a", 0, 0, 0], ["Pd", "1b", 0, 0, 0.5], ["Ga", "2h", 0.5, 0.5, 0.1499], ["Ga", "4i", 0, 0.5, 0.3286]], "relaxed_in": "r²SCAN", "starting_structure": "a calculated one from the Open Quantum Materials Database"}, "ground_state": {"method": "r²SCAN", "program": "dft", "energy_above_hull_meV_per_atom": 0, "magnetic_order": "none"}, "notes_on_the_results": {"notes": ["The free electrons' plasma energy is 6.02 eV (6.7 across c and 4.2 along c). The plasmon is given for light polarised across c, where the crystal conducts best. That polarisation's ε₁ first rises through zero at 1.69 eV, but with an ε₂ of 21 that is too damped to count as a plasmon. The lowest zero that is sharp, or has little loss, is the plasmon at 13.99 eV.", "For light polarised across c, the ε₂ of the transitions between bands is already over 1 at 0.3 eV, the lowest energy that is looked at, so no onset is given. A clear window, in which it stays under 1 just above the plasmon, is looked for only where the plasmon lies under 5 eV.", "At 633 nm, by axis, ε is −6.4 + 28i across c and 1.9 + 19i along c. Depending on the polarisation, it reflects 63% across c and 52% along c, a contrast of 12 points by the unrounded values.", "The absorption of a small sphere of it in water has no strong, clear peak between 0.5 and 5 eV, but rises to 92 μm² per μm³ by 5 eV. The sphere's plasmon needs ε₁ near −3.5 and a small ε₂.", "From 2.17 eV to 2.92 eV, ε₁ is negative for one polarisation and positive for another, and that is the widest of several such stretches. But to count as hyperbolic it has to be larger in size than ε₂ in both, and no such range is 0.05 eV wide. Within that stretch it comes nearest at 2.52 eV, where ε is −10 + 21i across c and 3.3 + 19i along c."]}, "run_times": {"this_property": ["r²SCAN single point with independent-particle optics (8 atoms, 384 k-points, 55 empty bands): 14 min on 4 vCPUs (AMD EPYC)."]}}